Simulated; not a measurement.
{"formula": "TiCuGe", "space_group": "P-62m", "property": "magnetic ground state among collinear orders", "method": {"name": "r²SCAN", "program": "dft", "known_error": "On metals with no moment on V to Ni or in an f shell in our tests, it told rightly whether a magnet has a net moment or is an antiferromagnet in 4 of 7, gave moments to 7 of 18 that have no magnetic order, and made weak magnets' moments several times too large. Its competing phases and elements may have used any of our builds. Put on one zero, their energies agreed within 0.13 meV per atom in nine of ten, but about one magnetic run in fifty ended in another state."}, "notes": ["The moments are spins alone, and a site's is that within a sphere whose radius is about 0.4 of its atom's shortest bond.", "r²SCAN can give a metal moments that are too large, or that the real one lacks, and can choose the wrong order."], "caution": "Some of these results are doubtful; see the notes after them.", "structure": {"cell": {"a": 6.245, "c": 3.862}, "sites": [["Ti", "3f", 0.4262, 0, 0], ["Cu", "3g", 0.7579, 0, 0.5], ["Ge", "1a", 0, 0, 0], ["Ge", "2d", "1/3", "2/3", 0.5]], "relaxed_in": "r²SCAN", "starting_structure": "a calculated one from the Alexandria database"}, "values": {"magnetic_order": "antiferromagnetic", "kind_of_order_is_decided_in_this_method": true, "net_moment_μB_per_formula_unit": 0.0, "site_moments_μB": {"Ti": [0.75, -0.75]}, "list_of_orders": [{"order": "the ground state's order (spins opposed in none of the Ti–Ti pairs at 3.21 Å and all at 3.86 Å)", "energy_meV_per_magnetic_atom": -47}, {"order": "parallel spins", "energy_meV_per_magnetic_atom": 0}, {"order": "spins opposed in 2/3 of the Ti–Ti pairs at 3.21 Å and all at 3.86 Å (0.6 μB on Ti)", "energy_meV_per_magnetic_atom": 5.7}, {"order": "no moments", "energy_meV_per_magnetic_atom": 38}]}, "ground_state": {"method": "r²SCAN", "program": "dft", "energy_above_hull_meV_per_atom": 25}, "notes_on_the_results": {"notes": ["By their coarse meshes of k-points, the list's energies can be several meV off.", "The crystal lies 25 meV per atom above another structure of this formula, one built by analogy with a form of HfCuGe, in space group I4/mmm.", "Spins are parallel out to 3.22 Å, and opposed in all of the Ti–Ti pairs at 3.86 Å and in none at 4.61 Å. The spins form alternating (001) layers, 3.9 Å apart.", "This is the lowest state found from ten collinear starts. The list's distances and energies, per Ti, are from rougher runs with fewer k-points, on the structure relaxed from parallel spins. With the two compared states relaxed and with the full k-points, this state lies 50 meV per Ti below parallel spins."]}}